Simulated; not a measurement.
{"formula": "Rb2Pu3S6", "space_group": "C2/m", "property": "magnetic ordering temperature, exchange couplings and magnons", "method": {"name": "r²SCAN+rVV10 fit to collinear orders' energies, with a classical Monte Carlo", "program": "The DFT code and UppASD 6.0.2", "known_error": "Our tests had too few crystals with such spins to give its error."}, "notes": ["These values belong to the calculated collinear order, which may well not be the real one, and another order would have others.", "The Curie–Weiss temperature is much rougher than an ordering temperature, and can have the wrong sign where couplings compete.", "With the same couplings, quantum spins S would have mean-field and Curie–Weiss temperatures (S + 1)/S times as large as these classical ones.", "An element's sites are numbered as they come in the structure.", "The remaining notes are on the crystal's structure and ground state.", "A partly filled 5f shell has several states in r²SCAN, and a calculation can end in one that is up to 0.1 eV per atom above the lowest, with another gap and another ranking of the magnetic orders.", "r²SCAN puts the filled 5f levels of plutonium too high and the empty ones too low, so the real gap may be much wider than r²SCAN's.", "r²SCAN+rVV10 can choose the wrong magnetic order, or give one to a crystal that really has none."], "caution": "Some of these results are doubtful; see the notes after them.", "values": {"curie_temperature_K": null}, "structure": {"cell": {"a": 7.09, "b": 12.232, "c": 8.015, "beta": 106.85}, "sites": [["Rb", "4g", 0, 0.1661, 0], ["Pu", "2c", 0, 0, 0.5], ["Pu", "4h", 0, 0.3343, 0.5], ["S", "4i", 0.2719, 0, 0.3129], ["S", "8j", 0.2291, 0.1697, 0.6876]], "relaxed_in": "r²SCAN+rVV10", "starting_structure": "a calculated one from the Alexandria database"}, "ground_state": {"method": "r²SCAN+rVV10", "program": "dft", "energy_above_hull_meV_per_atom": 9, "magnetic_order": "ferromagnetic", "kind_of_order_is_decided_in_this_method": false}, "notes_on_the_results": {"notes": ["The fit is too poor for any of the figures below to be given as a value. Such a misfit comes from couplings of more than two spins, from orbitals that are filled differently in different orders, or from longer couplings than could be fitted.", "The couplings are from the energies of collinear orders, with the relaxed crystal held. 24 runs were made, in cells of up to 22 atoms, of which 1 is left out, for moments that changed their sizes or directions. The k-meshes have 30 to 63 points.", "They are fitted to E = −Σ J e·e over pairs of unit vectors, so a positive J favours parallel spins. There are 8 couplings, out to 8.0 Å, which take in those of longer bonds. Of the couplings, 4 are too small to tell from none, and taken as none. The fit has no separate term for 3 bonds within that reach, the shortest at 7.09 Å, so their couplings are either missing or taken in by others. The fit misses the energies by 6.0 meV per spin, where those energies span 64 meV per spin. The spins are Pu1 4.9 and Pu2 4.6 μB, by the orders' net moments. Spin–orbit coupling is left out, and the functional describes the f moments of Pu badly, so what follows may be far from the truth.", "The chief couplings in meV, each with the first atom's number of such neighbours: Pu1–Pu2 +16.2 (2 at 4.09 Å), +8.9 (4 at 4.09 Å); Pu2–Pu2 +22.4 (2 at 4.10 Å); Pu1–Pu1 −13.0 (4 at 7.07 Å).", "All of one atom's couplings add up to: Pu1 +15.8, Pu2 +78.8 meV.", "Cooled in UppASD, the model ends in a spiral or canted state, 2.1 meV per spin below this order. That gain is 6.8% of the cooled state's energy. In that state the Pu1–Pu2 pairs at 4.09 Å that are parallel in this order have a mean cosine of +0.65, and the Pu1–Pu1 pairs at 7.07 Å that are parallel in this order have a mean cosine of −0.15. The gain is under twice what the fit misses its own energies by, so it doesn't show which state is really lower.", "In a classical Monte Carlo (UppASD) it is disordered even at a twenty-fifth of the 250 K of mean field, so no ordering temperature or magnons are given. The Curie–Weiss temperature is +216 K for these classical spins.", "The remaining notes are on the crystal's structure and ground state.", "The ground state's moments on plutonium are the spins alone, without the orbital moments that spin–orbit coupling brings. The real moments on plutonium, and their order, may be quite different, or they may vanish.", "The magnetic order is undecided, since the lowest states are too close to rank with confidence."]}, "run_times": {"this_property": ["r²SCAN+rVV10 single point, 24 runs (spin-polarised): from 56 s (11 atoms, 63 k-points) to 25 min (22 atoms, 30 k-points) on 16 vCPUs, summing to 3.1 h.", "r²SCAN+rVV10 single point, with its SCF unconverged (22 atoms, 30 k-points, spin-polarised): 3.5 min on 16 vCPUs (AMD EPYC).", "UppASD, classical Heisenberg Monte Carlo temperature scan with the model's ground state (3 spins and 10 couplings per cell, supercells of some thousands of spins): 24 s on 16 vCPUs (AMD EPYC).", "Together these used 50 vCPU-hours."]}}